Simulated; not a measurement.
{"formula": "Ba4FeTaO8", "space_group": "Cmmm", "property": "magnetic ground state among collinear orders", "method": {"name": "r²SCAN+U (U = 2.5 eV on Fe)", "program": "dft", "known_error": "On oxides and halides with a U in our tests, it told rightly whether a magnet has a net moment or is an antiferromagnet in 158 of 184, missed measured ordered moments by 0.3 μB on average, and gave an order to 10 of 11 that really have none. Its competing phases and elements may have used one too. Put on one zero, their energies agreed within 0.13 meV per atom in nine of ten, but about one magnetic run in fifty ended in another state."}, "notes": ["The moments are spins alone, and a site's is that within a sphere whose radius is about 0.4 of its atom's shortest bond.", "A label such as O1 counts that element's sites, in the structure's order.", "The values with spin–orbit coupling rest on a further run, with no atom moved and the spins started along c. All the others leave it out.", "In our tests on oxides, the gap in r²SCAN with a U missed measured ones by 0.5 eV on average, and was about as often too wide as too narrow."], "caution": "Some of these results are doubtful; see the notes after them.", "values": {"magnetic_order": "antiferromagnetic", "kind_of_order_is_decided_in_this_method": true, "net_moment_μB_per_formula_unit": 0.0, "site_moments_μB": {"Fe": [4.0, -4.0], "O1": [0.14, -0.14], "O3": [0.07, -0.07]}, "with_spin_orbit": {"sizes_of_spin_moments_μB": {"Fe": 4.0}}, "without_it_on_the_same_k_points": {"sizes_of_spin_moments_μB": {"Fe": 4.0}}, "list_of_orders": [{"order": "the ground state's order (spins opposed in half of the Fe–Fe pairs at 5.76 Å and half at 7.27 Å)", "energy_meV_per_magnetic_atom": -12.9}, {"order": "spins opposed in half of the Fe–Fe pairs at 5.76 Å and all at 7.27 Å", "energy_meV_per_magnetic_atom": -12.9}, {"order": "spins opposed in half of the Fe–Fe pairs at 5.76 Å and none at 7.27 Å", "energy_meV_per_magnetic_atom": -12.6}, {"order": "spins opposed in all of the Fe–Fe pairs at 5.76 Å and half at 7.27 Å", "energy_meV_per_magnetic_atom": -1.9}, {"order": "parallel spins", "energy_meV_per_magnetic_atom": 0}]}, "structure": {"cell": {"a": 5.761, "b": 13.352, "c": 5.758}, "sites": [["Ba", "4i", 0, 0.3531, 0], ["Ba", "4j", 0, 0.1445, 0.5], ["Fe", "2a", 0, 0, 0], ["Ta", "2c", 0.5, 0, 0.5], ["O", "4i", 0, 0.1522, 0], ["O", "4j", 0, 0.3489, 0.5], ["O", "8o", 0.2556, 0, 0.2566]], "relaxed_in": "r²SCAN+U (U = 2.5 eV on Fe)", "starting_structure": "a calculated one, made by putting other elements into a structure from the Materials Project or the Crystallography Open Database and relaxing it with the learned potential PET-OMat"}, "ground_state": {"method": "r²SCAN+U", "program": "dft", "energy_above_hull_meV_per_atom": 0}, "notes_on_the_results": {"notes": ["By their coarse meshes of k-points, the list's energies can be several meV off.", "Spins are opposed in half of the Fe–Fe pairs at 5.76 Å and in half at 7.27 Å. The spins form alternating (110) layers, 5.3 Å apart.", "This is the lowest state found from seven collinear starts. The list's distances and energies, per Fe, are from rougher runs with fewer k-points, on the structure relaxed from parallel spins. With the full k-points, and relaxed only where that promised a gain, this state lies 12.6 meV per Fe below parallel spins. Relaxing this order promised next to no gain, so its structure is the one to which the parallel start relaxed. The list leaves out further states, from −0.1 up."]}}